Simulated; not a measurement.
{"material": "amorphous Y₃₅Si₃₀B₂₀Al₁₅ oxide", "nominal_atomic_percent": {"Al": 5.66, "B": 7.55, "O": 62.26, "Si": 11.32, "Y": 13.21}, "how_its_cells_were_made": "The learned potential PET-MAD-S 1.6 cooled 6 melts of about 98 atoms (starting temperature 4200 to 4500 K) at 120 K/ps, with its pressure corrected to DFT's, to 45% of their starting temperature, and then to 300 K in a few ps. VASP, in r²SCAN+rVV10 without spin, then relaxed each glass's atoms and volume at 0 K. Springs kept the hot anions from pairing. So fast a quench leaves more disorder than a real glass has, and the composition may really crystallise or unmix.", "cell": "Number 6 of 6. One cell's values scatter about the glass's.", "atoms_in_the_cell": {"Al": 5, "B": 8, "O": 61, "Si": 11, "Y": 13}, "structure": {"method": "A learned potential's quench, last relaxed in r²SCAN+rVV10 by our DFT code.", "cubic_cell_side_angstrom": 10.815, "positions_angstrom": {"Al": [[4.0, 4.66, 9.22], [9.48, 4.56, 10.48], [6.45, 9.11, 1.27], [3.82, 0.48, 5.68], [2.82, 3.43, 6.59]], "B": [[8.63, 5.12, 2.56], [5.24, 2.28, 7.25], [0.02, 0.16, 9.66], [3.94, 6.41, 3.79], [2.81, 2.87, 0.2], [6.95, 7.73, 7.47], [3.0, 9.73, 8.13], [1.68, 4.68, 4.89]], "O": [[6.61, 3.68, 4.26], [10.25, 8.41, 1.36], [0.83, 9.52, 3.39], [4.08, 2.05, 6.51], [0.4, 6.9, 8.05], [3.04, 10.13, 6.79], [6.51, 2.28, 0.16], [0.26, 4.71, 9.75], [8.31, 4.58, 9.15], [8.52, 3.95, 6.23], [8.34, 0.89, 6.85], [2.5, 0.61, 4.56], [9.99, 2.81, 8.21], [0.38, 0.47, 8.37], [7.23, 8.31, 8.7], [1.1, 7.8, 5.66], [9.45, 6.73, 6.21], [1.18, 6.44, 0.77], [4.17, 9.99, 2.66], [3.58, 3.04, 9.87], [0.02, 1.18, 2.37], [7.6, 4.85, 1.72], [5.64, 1.43, 8.24], [2.67, 3.73, 4.87], [8.63, 2.03, 4.44], [9.46, 6.21, 2.28], [9.66, 10.56, 4.86], [5.41, 1.51, 2.65], [7.68, 7.94, 0.93], [3.85, 6.58, 5.17], [8.64, 0.83, 1.24], [2.07, 3.91, 0.68], [1.22, 5.41, 3.89], [10.4, 9.7, 9.83], [1.25, 4.91, 6.27], [4.67, 5.41, 3.28], [10.27, 9.19, 7.03], [5.01, 8.16, 1.04], [5.29, 0.01, 4.91], [5.35, 5.1, 10.16], [7.2, 6.38, 4.73], [9.13, 8.15, 4.05], [3.29, 10.53, 9.17], [6.41, 10.5, 0.16], [9.06, 4.43, 3.64], [3.26, 7.41, 2.98], [9.22, 6.37, 10.58], [8.22, 0.87, 9.52], [7.53, 8.4, 6.38], [0.14, 1.11, 10.63], [2.58, 8.44, 8.39], [1.78, 2.62, 7.7], [9.67, 3.23, 0.77], [10.81, 1.55, 6.08], [2.62, 5.75, 9.55], [2.41, 9.06, 1.08], [3.78, 4.72, 7.43], [5.98, 3.38, 7.01], [2.98, 1.69, 0.85], [6.3, 6.54, 7.48], [6.78, 9.95, 2.8]], "Si": [[5.5, 0.06, 3.32], [10.69, 7.69, 6.73], [8.27, 7.44, 5.18], [0.37, 1.93, 7.65], [9.28, 1.11, 5.57], [7.44, 0.97, 0.12], [9.14, 7.29, 1.08], [3.72, 8.57, 1.9], [10.08, 1.72, 1.06], [1.53, 5.19, 10.63], [8.17, 3.57, 4.69]], "Y": [[2.59, 6.65, 7.04], [7.72, 2.65, 8.18], [6.97, 6.3, 9.82], [10.14, 4.89, 7.5], [5.64, 5.2, 5.63], [0.97, 10.12, 5.47], [2.07, 0.34, 2.47], [1.21, 8.21, 10.2], [4.6, 1.01, 10.16], [9.43, 10.02, 2.85], [8.61, 9.95, 8.18], [0.74, 7.27, 3.04], [5.8, 3.67, 2.21]]}}, "density": {"method": "The volume that VASP's r²SCAN+rVV10 gave after the learned potential's quench.", "known_error": "It was 4% from the measured density (root mean square) in 45 oxide glasses and dense films.", "g_per_cm3": 3.49}, "thermal_conductivity": {"method": "Calculated by the harmonic theory of Allen and Feldman, in r²SCAN+rVV10 without spin, by our plane-wave PAW DFT code. That relaxed the cell's atoms again at its volume, to 0.003 eV/Å, and found its force constants by perturbation theory, at 500 eV and Γ. They were interpolated to 4×4×4 wavevectors, with the long-ranged forces of the Born charges. A mode's diffusivity sums its couplings to the others by the heat flux, and we gave that sum's delta function a Gaussian's standard deviation of 1.4 meV, which is four spacings of the lower half of the modes. The modes have Bose–Einstein statistics, and the structure is frozen at every temperature. Anharmonicity, the long free paths of sound waves, any electrons' heat and a film's interfaces are left out.", "known_error": "It usually reads low, and it failed its check on films. For about 55 bulk oxide glasses at room temperature, it gave a median 0.8 of the measured value, and 0.65 to 1.1 for eight in ten. About a quarter of those were measured as diffusivities, which we multiplied by our own heat capacities. For 19 oxide and nitride films the median was 0.8 too, but that range was 0.5 to 1.6, and it predicted the changes between one laboratory's films no better than assuming none. In–Zn and In–Ga–Zn oxides read 0.45 to 0.75, and no oxide of Hf or Zr could be checked. Other temperatures are nearly unchecked, and the cold values can be much lower still, as Si₃N₄'s was at 100 K.", "cautions": ["Some of these results are doubtful; see the notes after them."], "at_300_k_w_per_m_k": 0.684, "along_x_y_and_z_at_300_k_w_per_m_k": [0.639, 0.757, 0.657], "by_temperature_w_per_m_k": {"100 K": 0.384, "150 K": 0.509, "200 K": 0.59, "250 K": 0.645, "300 K": 0.684, "400 K": 0.736, "500 K": 0.767, "600 K": 0.787}, "notes_on_the_results": {"cautions": ["In this cell, some interpolated modes away from Γ are imaginary, and are left out."]}}, "dielectric_response": {"method": "Perturbation theory in r²SCAN+rVV10 by our DFT code, on a shifted 2×2×2 mesh, with the ions' part from the harmonic modes at Γ. One soft mode can dominate that part in a cell.", "known_error": "These weren't themselves checked against measurements. In 356 oxide cells both constants were a median 2% above those of a method in VASP, whose static constant erred by about 25% against measured oxides. That one was 1.6 to 1.8 times too high for five of nine films with much La or Zr, and only 0.4 to 0.6 of the four highest measured constants, those of Nb₂O₅, SrTa₂O₆, LaLuO₃ and a bismuth borate.", "electronic_dielectric_constant": 2.87, "static_dielectric_constant": 9.33, "mean_born_charges_e": {"Al": 2.75, "B": 2.16, "O": -1.85, "Si": 3.15, "Y": 3.65}}, "run_times": ["r²SCAN+rVV10 relaxation, perturbation theory with a field and Allen–Feldman sums in our DFT code (98 atoms): 456 s on 16 vCPUs (AMD EPYC)."]}